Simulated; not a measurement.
{"formula": "NdSe2", "space_group": "P4/nmm", "property": "relaxed structure and formation energy", "method": {"name": "r²SCAN", "program": "our DFT code", "known_error": "On compounds of trivalent lanthanides with 4f in the core in our tests, it missed measured volumes by 1.5% and five formation enthalpies by 0.1 eV per atom on average. Its competing phases and elements may have used any of our builds. Put on one zero, their energies agreed within 0.13 meV per atom in nine of ten, but about one magnetic run in fifty ended in another state."}, "notes": ["A learned potential took the relaxation's first steps, and DFT finished it. No distortion of lower symmetry was looked for, except any that an order of spins or orbitals brings, so the crystal may be unstable against one.", "The hull is built from a list of measured and predicted phases of these elements, in the same method. Most of those were relaxed by a learned potential and then loosely by DFT, which in a few left the potential's cell as it was.", "The states at the Fermi level are averaged over about 0.1 eV.", "A label such as Se1 counts that element's sites, in the structure's order.", "The formation energy is relative to double hcp Nd and trigonal Se.", "A real form can lie above another if it is made at high pressure or temperature. DFT can also misrank two forms, as r²SCAN puts rutile above anatase, and hcp Co above bcc.", "Nd is calculated as trivalent, with its 4f electrons held in the core, so their moment and levels are left out. Its PAW file is pslibrary's, regenerated with an added f projector that was set by agreement with VASP.", "Holding 4f in the core leaves false steps in formation energy from one lanthanide to the next. The energy above the hull mostly cancels these steps. A frozen 4f shell overstates the lanthanides' contraction."], "structure": {"origin_choice": 2, "cell": {"a": 4.164, "c": 8.564}, "sites": [["Nd", "2c", 0.25, 0.25, 0.2735], ["Se", "2a", 0.75, 0.25, 0], ["Se", "2c", 0.25, 0.25, 0.6321]], "relaxed_in": "r²SCAN", "before_relaxation": {"source": "a calculated one from the Materials Project", "space_group": "P4/nmm", "origin_choice": 2, "cell": {"a": 4.157, "c": 8.593}, "sites": [["Nd", "2c", 0.25, 0.25, 0.2738], ["Se", "2a", 0.75, 0.25, 0], ["Se", "2c", 0.25, 0.25, 0.6321]]}}, "values": {"formation_energy_eV_per_atom": -1.86, "energy_above_hull_meV_per_atom": 30, "band_gap_eV": 0.0, "states_at_fermi_level_per_eV_per_atom": 0.15, "unenhanced_sommerfeld_coefficient_mJ_per_K2_per_mol_of_atoms": 0.34, "density_g_per_cm3": 6.76, "volume_Å3_per_atom": 24.75, "magnetic_order_without_4f_moments": "none", "dimensions_of_bonding": 3, "is_polar": false, "nearest_neighbours_Å": {"Se–Se": 2.94, "Nd–Se": 3.05}, "neighbours": {"Nd": "9 Se (4 at 3.05, 1 at 3.07 and 4 at 3.13 Å)", "Se1": "4 Se at 2.94 Å and 4 Nd at 3.13 Å", "Se2": "5 Nd (4 at 3.05 and 1 at 3.07 Å)"}, "lowest_mixture_of_other_formulas": [{"formula": "Nd10Se19", "space_group": "P4_2/n", "share_of_atoms": 0.967, "formation_energy_eV_per_atom": -1.955, "structure_is_from": "the Materials Project"}, {"formula": "Se", "share_of_atoms": 0.033}], "energy_above_that_mixture_meV_per_atom": 30}, "notes_on_the_results": {"notes": ["Through its 9 Se, Nd shares faces with 4 Nd, edges with 8 Nd, and corners with 4 Nd.", "Another structure of this formula, one from the Materials Project in space group P2_1/c, lies 29 meV per atom below the crystal. That structure has a formation energy of −1.889 eV per atom and 25.1 Å³ per atom, and is listed with 12 atoms in its primitive cell. On its own mesh of k-points, that structure's gap is 0.3 eV in r²SCAN (a full calculation, which looks between those k-points, may find it up to 1 eV narrower, or closed). The Materials Project or the COD lists a sample in that space group.", "The relaxed crystal is itself among the listed phases, one from the Materials Project, and the Materials Project or the COD lists a sample in its space group.", "No lower state came from starting with parallel spins. The first, coarse run had moments, which died in the relaxation."]}, "run_times": {"relaxation_and_ground_state": ["The learned potential PET-OMat, first guess at the structure, which DFT may not use (6 atoms): 9 s on 4 vCPUs (Intel Xeon).", "Our DFT code, r²SCAN single point, 5 runs (6 atoms): from 7 s (216 k-points, light settings) to 16 s (576 k-points) on 4 vCPUs (AMD EPYC), summing to 52 s.", "Our DFT code, r²SCAN relaxation, 3 runs (6 atoms): from 9 s (576 k-points, 4 steps) to 12 s (294 k-points, spin-polarised, 6 steps) on 16 vCPUs (AMD EPYC), summing to 31 s.", "Our DFT code, r²SCAN single point with band energies (6 atoms, 294 k-points, bands at 158 k-points): 14 s on 4 vCPUs (AMD EPYC).", "Together these used 13 vCPU-minutes."]}}